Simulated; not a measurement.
{"formula": "La2AgSn", "space_group": "P2_1/m", "property": "magnetic moments under pressure", "method": {"name": "r²SCAN, from cells of slightly less and more volume with the shape and atoms relaxed, at 0 K", "program": "dft", "known_error": "In our tests of r²SCAN on three strongly magnetic metals, the net moment's fall with pressure was within 12% of the measured one in two of them, but three times too small in YFe₂, and in 29 crystals whose d ln m/d ln V was 1 or more, another meta-GGA found no magnetic order in half, and typically differed by a factor of two in the rest."}, "notes": ["The values leave out spin–orbit coupling.", "The remaining notes are on the crystal's structure and ground state.", "r²SCAN can give a metal moments that are too large, or that the real one lacks, and can choose the wrong order."], "structure": {"cell": {"a": 6.561, "b": 4.683, "c": 8.55, "beta": 109.56}, "sites": [["La", "2e", 0.2045, 0.25, 0.4117], ["La", "2e", 0.2114, 0.25, 0.9396], ["Ag", "2e", 0.6362, 0.25, 0.7828], ["Sn", "2e", 0.6604, 0.25, 0.2935]], "relaxed_in": "r²SCAN", "starting_structure": "a calculated one from the Alexandria database"}, "values": {"log_moment_slope_with_log_volume": 0.25, "hydrostatic_bulk_modulus_GPa": 52.7}, "ground_state": {"method": "r²SCAN", "program": "dft", "energy_above_hull_meV_per_atom": 49, "magnetic_order": "ferromagnetic"}, "notes_on_the_results": {"notes": ["With 2% less and more volume (steps of 0.02 in ln V), and the shape and atoms relaxed, in the same magnetic order, the pressure changes by +1.09 and −1.02 GPa, which is a bulk modulus of 52.7 GPa. Each 1% of volume changes a by 0.30%, b by 0.29% and c by 0.40%, and the angles too.", "The integral of the spin density's size, which is 0.28 μB per atom, changes by −0.61% when squeezed and by +0.39% when stretched, so d ln m/d ln V is 0.25. The net moment changes by −0.002 and 0.000 μB per formula unit."]}, "run_times": {"this_property": ["r²SCAN relaxation in a fixed cell, 7 runs (8 atoms, 336 k-points, spin-polarised): from 37 s to 3.0 min (both of those: 4 steps) on 16 vCPUs, summing to 10 min."]}}